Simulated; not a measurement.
{"formula": "SrAl2O4", "space_group": "C2", "property": "surface energy and band edges", "of": {"face": "(1 0 0)", "terminations": ["Al2O2, with O at 0.16 Å beneath it as cut", "Sr, with 2 O at 0.11 Å beneath it as cut"]}, "method": {"name": "r²SCAN on a slab, with HSE06 for the band edges that are marked so", "program": "dft", "known_error": "In our tests on ten faces, ionisation energies were on average 0.4 eV off in HSE06 and 0.8 in r²SCAN, and up to 1.1 and 1.7 too low (MgO), and seven faces' affinities 0.3 and 0.4 eV off on average, and up to 0.9 and 1.2; the surface energy is untested."}, "notes": ["The band edges are the crystal's own, and leave out the face's states in the gap, which either side may hold.", "The cut breaks 11.6 Sr–O (2.51 to 2.96 Å) and 4.6 Al–O (1.75 to 1.77 Å) bonds per nm², for the two new faces together.", "The slab's two sides differ, so its energy and stress are their means, and any pair of numbers is in the order of the terminations.", "The slab is bare and stoichiometric. A learned potential (PET-OMat) chose its cut and starting positions, from which r²SCAN relaxed it, with its middle held. A reconstruction may have been missed.", "The remaining notes are on the crystal's structure and ground state.", "The gap in r²SCAN is typically 20 to 30% too narrow, by our tests."], "caution": "Some of these results are doubtful; see the notes after them.", "structure": {"cell": {"a": 8.974, "b": 5.069, "c": 8.502, "beta": 93.64}, "sites": [["Sr", "4c", 0.0126, 0, 0.2413], ["Al", "4c", 0.1659, 0.4799, 0.5529], ["Al", "4c", 0.1671, 0.5339, 0.9437], ["O", "2a", 0, 0.6722, 0], ["O", "2b", 0, 0.3044, 0.5], ["O", "4c", 0.1667, 0.6128, 0.7434], ["O", "4c", 0.1735, 0.1909, 0.9699], ["O", "4c", 0.1867, 0.7507, 0.4295]], "relaxed_in": "r²SCAN", "starting_structure": "a calculated one from the Materials Project", "slab": {"atoms": 70, "thickness_A": 22.4, "surface_cell": {"a": 5.07, "b": 8.5, "gamma": 90.0}}}, "values": {"mean_surface_energy_J_per_m2": 1.41, "ionisation_energy_eV": [7.28, 5.65], "electron_affinity_eV": [2.41, 0.78], "ionisation_energy_hse06_eV": [8.06, 6.4], "electron_affinity_hse06_eV": [2.17, 0.51], "filled_surface_states_above_valence_top_eV": 0.9, "empty_surface_states_below_conduction_bottom_eV": 0.26, "mean_tensile_surface_stress_averaged_over_directions_N_per_m": 0.1, "outer_atoms_move_out_from_slab_middle_A": [{"Al": -0.28, "O": {"least": -0.09, "greatest": 0.11}}, {"Sr": -0.42}]}, "ground_state": {"method": "r²SCAN", "program": "dft", "energy_above_hull_meV_per_atom": 15, "magnetic_order": "none"}, "notes_on_the_results": {"notes": ["Relaxing moves O atoms by up to 1.2 Å, so the values are of a face that has rearranged, and may no longer end as it was cut.", "The lowest of the face's empty states lies only 1.04 eV under the lower of the two vacuum levels. If it's on that side, it may reach well outside the face.", "The surface stress isn't converged with thickness: a thinner slab gives 0.5 N/m.", "The remaining notes are on the crystal's structure and ground state.", "The crystal lies 15 meV per atom above another structure of this formula, a measured one (COD 2002284) in space group P2_1."]}, "run_times": {"this_property": ["The learned potential PET-OMat, first guess at the structure, which DFT may not use (14 atoms): 8 s on 4 vCPUs (AMD EPYC).", "The learned potential PET-OMat, screening and relaxations of candidate slabs, 4 runs (at most 128 atoms): from 4.1 min (1 face) to 18 min (13 faces) on 16 vCPUs (AMD EPYC), summing to 32 min.", "r²SCAN single point, 16 runs: from 10 s (28 atoms, 16 k-points, cell with vacuum) to 4.4 min (70 atoms, 77 k-points, cell with vacuum) on 16 vCPUs (AMD EPYC), summing to 14 min.", "r²SCAN single point, 6 runs: from 11 s (14 atoms, 48 k-points) to 18 s (14 atoms, 72 k-points) on 4 vCPUs (AMD EPYC), summing to 89 s.", "r²SCAN relaxation in a fixed cell, 6 runs (cell with vacuum): from 15 s (28 atoms, 16 k-points, 7 steps) to 78 s (70 atoms, 8 k-points, 10 steps) on 16 vCPUs (AMD EPYC), summing to 3.3 min.", "r²SCAN single point with band energies, 3 runs (cell with vacuum): from 46 s (42 atoms, 16 k-points, bands at 38 k-points) to 92 s (70 atoms, 12 k-points, bands at 29 k-points) on 16 vCPUs (AMD EPYC), summing to 3.1 min.", "r²SCAN single point with band energies, 2 runs (14 atoms, bands at 1 k-point): 9 s (30 k-points) and 11 s (48 k-points) on 4 vCPUs (AMD EPYC).", "HSE06 single point with band energies (14 atoms, 30 k-points, bands at 4 k-points): 15 s on 16 vCPUs (AMD EPYC).", "HSE06 single point, 3 runs (cell with vacuum): from 15 s (28 atoms, 9 k-points) to 42 s (42 atoms, 6 k-points) on 16 vCPUs (AMD EPYC), summing to 80 s.", "Together these used 15 vCPU-hours.", "These runs were for 5 cuts of its faces together."]}}